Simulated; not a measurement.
{"material": "GaN with Ge on 6.25% of the cation sites and compensating vacancies on 2.08% of the cation sites, stress-free", "series": ["Wurtzites with 3 Ge on cation sites and 1 cation vacancy, in a cell of 48 formula units, stress-free: the host changes", "GaN with 3 X on cation sites and 1 cation vacancy, in a cell of 48 formula units, stress-free: the element X changes", "GaN with 3n Ge on cation sites and n cation vacancies, in a cell of 48 formula units, stress-free: the number n changes"], "method": "Plane-wave PAW DFT in our DFT code, with static nuclei, in a neutral periodic cell of 48 formula units, Ga44Ge3N48. Structures were searched with the learned potential PET-MAD, which also proposed the steps, and relaxed on r²SCAN+rVV10's forces at the k-point (¼, ¼, ¼). Values in r²SCAN, PBEsol and LDA are each relaxed again in that functional, on its own lattice, and HSE06's are single points on the r²SCAN+rVV10 structures. Energies, gaps and charges are taken on four k-points that include Γ, after a search for lower electronic states, which also tries spin in the main method, and in the others if the gap is narrow. A gap is between the last filled and the first empty level there, a defect's included. The smooth cutoff is centred at 570 eV, or 510 eV in HSE06. The cell's size and c/a are free, and it keeps its hexagonal shape. The cations are in one fixed quasi-random arrangement. Coordinations are Hoppe's effective ones, with their weighted bond lengths. The dopants' and vacancies' sites aren't searched again in the reversed state, so it can differ in energy. Uniform reversal is a climbing elastic band on which the columns of atoms along c are held in step. The atoms are otherwise free. A barrier is its top over the starting state. That top wasn't tested for a second unstable direction, so a lower way may lie beside it. The polarisation is half the charge that a reversal moves along c, by Berry phases. Those phases, and the images' and the reversed state's energies, are at (¼, ¼, ¼). The steepest slope is the field along c at which the band's own path would run downhill throughout. Nothing is relaxed in a field, so it only estimates the intrinsic coercive field. Real films switch by nuclei and moving walls, at lower fields. The free path holds no atoms, and its barrier depends on the cell's size. It was searched with PET-MAD, on which its way between the saddles rests. The other methods have only the saddle that is highest in the main one.", "known_errors": ["The checks against measurements give mean differences, for r²SCAN+rVV10 unless another method is named. Our marks were set beforehand. A value's is in brackets, and changes between compositions or stresses have to be within 50% of their size, with 80% going the right way.", "The polarisation, against the remanent one of AlScN, AlBN, AlYN, AlGdN, GaScN and ZnMgO films: 7% off on 15 values (mark 10%); the changes are 37% off; 6 of 6 go the right way. This met our marks.", "The steepest slope of a uniform reversal's energy against its polarisation, in stress-free cells, against alloy films' coercive fields: 4.0 times as large on 9 values (mark 50%). This missed our marks. In clamped AlScN it's 6 times. Films switch by nuclei and moving walls.", "That slope's relative changes, against those of coercive fields: the changes are 39% off; 12 of 14 go the right way. This met our marks.", "Barriers have no measured values. Other dopants weren't checked, nor the effects of vacancies.", "VASP's r²SCAN+rVV10 differs by 1% on 6 barriers (of 228 meV per formula unit on average).", "In undoped crystals, on 24 barriers (of 409 meV per formula unit on average), the differences from the RPA are 3% for r²SCAN+rVV10, 4% for r²SCAN, 8% for PBEsol, 4% for LDA and 2% for HSE06.", "The free path is searched twice, the second time harder, and the lower sound one is kept. ", "Our DFT code warns that the Berry phases' mesh is coarse, but 2×2×4 k-points changed 7 polarisations by 0.2% at most.", "Another quasi-random arrangement of the dopants changed 12 uniform barriers by 4% on average, and 19 meV per formula unit at most."], "starting_state": {"r²SCAN+rVV10": {"a_A": 3.175, "c_A": 5.171, "c_over_a": 1.629, "mean_u": 0.3767, "least_and_most_buckling_of_a_column_A": [0.51, 0.71], "volume_per_cation_site_A3": 22.56, "by_element": {"Ga": {"coordination": 4.0, "bond_A": 1.941, "bader_charge_e": 1.67}, "Ge": {"coordination": 3.9, "bond_A": 1.868, "bader_charge_e": 2.08}, "N": {"coordination": 3.9, "bond_A": 1.936, "bader_charge_e": -1.66}}}, "gap_eV": {"r²SCAN+rVV10": 1.19, "HSE06": 2.1}}, "uniform_reversal": {"by the layered hexagonal structure": {"motion": "Each buckled layer flattens, and buckles the other way.", "barrier_meV_per_formula_unit": {"r²SCAN+rVV10": 451.7, "r²SCAN": 457.2, "PBEsol": 430.0, "LDA": 446.0, "HSE06": 452.3}, "polarisation_uC_per_cm2": {"r²SCAN+rVV10": 134.8, "r²SCAN": 134.1, "PBEsol": 134.3, "LDA": 137.1}, "steepest_slope_as_a_field_there_and_back_MV_per_cm": {"r²SCAN+rVV10": [38.9, 38.8], "r²SCAN": [37.7, 37.6], "PBEsol": [37.2, 37.2], "LDA": [38.9, 38.8]}, "reversed_state's_energy_meV_per_formula_unit": {"r²SCAN+rVV10": -0.1, "r²SCAN": -0.1, "PBEsol": -0.1, "LDA": -0.1}, "r²SCAN+rVV10": {"anions'_mean_travel_against_the_cations_A": 1.277, "effective_charge_of_an_anion_over_that_travel_e": -2.97, "images": {"charge_switched_uC_per_cm2": [0.0, 6.3, 16.8, 34.9, 62.0, 96.0, 134.8, 172.6, 206.3, 233.8, 252.5, 263.3, 269.5], "energy_meV_per_formula_unit": [0.0, 21.9, 80.1, 170.2, 290.5, 404.0, 452.4, 406.3, 295.4, 174.1, 81.0, 21.8, -0.1], "largest_force_left_eV_per_A": 0.07}}, "top": {"r²SCAN+rVV10": {"a_A": 3.292, "c_A": 4.715, "c_over_a": 1.432, "mean_u": 0.5, "least_and_most_buckling_of_a_column_A": [0.0, 0.0], "volume_per_cation_site_A3": 22.13, "by_element": {"Ga": {"coordination": 3.5, "bond_A": 1.932, "bader_charge_e": 1.71}, "Ge": {"coordination": 3.8, "bond_A": 1.878, "bader_charge_e": 2.12}, "N": {"coordination": 3.5, "bond_A": 1.929, "bader_charge_e": -1.7}}}, "gap_eV": {"r²SCAN+rVV10": 1.67, "HSE06": 2.53}}}}, "lowest_free_path_found": {"search": "PET-MAD relaxed 10 paths, towards 1 reversed state. The one that was kept, by its r²SCAN+rVV10 top, began as the route by the layered hexagonal structure, taken by single columns. It has 21 high summits in PET-MAD, of which r²SCAN+rVV10 refined 1.", "barrier_meV_per_formula_unit": {"r²SCAN+rVV10": 101.7, "r²SCAN": 95.8, "PBEsol": 95.2, "LDA": 102.2, "HSE06": 91.8}, "r²SCAN+rVV10": {"barrier_eV_per_cell": 4.88, "barrier_over_the_lowest_uniform_one": 0.23, "columns_at_the_top": {"under a fifth of the way": 5, "on their way": 2, "over four fifths of the way": 17}}, "top": {"r²SCAN+rVV10": {"a_A": 3.19, "c_A": 5.24, "c_over_a": 1.642, "mean_u": 0.5645, "least_and_most_buckling_of_a_column_A": [-0.74, 0.76], "volume_per_cation_site_A3": 23.09, "by_element": {"Ga": {"coordination": 3.9, "bond_A": 1.938, "bader_charge_e": 1.68}, "Ge": {"coordination": 3.9, "bond_A": 1.86, "bader_charge_e": 2.1}, "N": {"coordination": 3.8, "bond_A": 1.932, "bader_charge_e": -1.67}}}, "gap_eV": {"r²SCAN+rVV10": 1.47, "HSE06": 2.39}}}, "changes": {"from": "GaN, stress-free", "the barrier to uniform reversal by the layered hexagonal structure, in meV per formula unit": {"r²SCAN+rVV10": -38.5, "r²SCAN": -38.2, "PBEsol": -38.1, "LDA": -41.0, "HSE06": -37.4, "methods_agree_on_the_sign": "yes"}, "the barrier on the lowest free path found, in meV per formula unit": {"r²SCAN+rVV10": -24.5, "r²SCAN": -24.2, "PBEsol": -23.3, "LDA": -24.4, "HSE06": -24.6, "methods_agree_on_the_sign": "yes"}, "the polarisation that reverses by the layered hexagonal structure, in μC/cm²": {"r²SCAN+rVV10": 0.6, "r²SCAN": 0.6, "PBEsol": 0.6, "LDA": 0.5, "methods_agree_on_the_sign": "yes"}}, "r²SCAN+rVV10_structure_at_the_top_by_the_layered_hexagonal_structure": {"cell_A": [[9.877, 0.0, 0.0], [0.0, 11.405, 0.0], [0.0, 0.0, 9.43]], "fractional_positions": {"Ga": "0.9979 0.0008 0.9685; 0.1654 0.2518 0.9690; 0.9979 0.1676 0.2161; 0.1653 0.4172 0.2176; 0.0024 0.0008 0.4689; 0.1657 0.2499 0.4690; 0.9987 0.1675 0.7216; 0.1671 0.4174 0.7206; 0.9941 0.4976 0.9684; 0.1670 0.7472 0.9691; 0.9982 0.6650 0.2158; 0.1660 0.9163 0.2097; 0.0022 0.5000 0.4694; 0.1674 0.7497 0.4680; 0.0001 0.6653 0.7209; 0.1669 0.9161 0.7277; 0.3347 0.0005 0.9689; 0.5029 0.2561 0.9764; 0.3342 0.1683 0.2127; 0.5088 0.4220 0.2566; 0.4985 0.2438 0.4625; 0.3349 0.1700 0.7255; 0.3388 0.4964 0.9761; 0.5054 0.7452 0.9616; 0.3352 0.6658 0.2162; 0.5020 0.9142 0.2127; 0.3279 0.5005 0.4624; 0.4942 0.7552 0.4749; 0.3348 0.6642 0.7212; 0.5010 0.9161 0.7245; 0.6676 0.0011 0.9686; 0.8322 0.2567 0.9690; 0.6685 0.1673 0.2192; 0.8270 0.4213 0.2531; 0.6673 0.0007 0.4691; 0.8363 0.2478 0.4688; 0.6674 0.1691 0.7193; 0.8264 0.4194 0.6849; 0.6657 0.5005 0.9689; 0.8278 0.7461 0.9614; 0.8320 0.9138 0.2167; 0.8384 0.7544 0.4750; 0.6657 0.6573 0.6805; 0.8325 0.9156 0.7204", "Ge": "0.3313 0.0004 0.4687; 0.5046 0.4189 0.6826; 0.6666 0.6623 0.2555", "N": "0.9992 0.9985 0.2153; 0.1670 0.2496 0.2149; 0.0034 0.1642 0.4677; 0.1663 0.4146 0.4708; 0.0003 0.9992 0.7221; 0.1672 0.2497 0.7231; 0.9980 0.1676 0.9700; 0.1671 0.4192 0.9673; 0.9989 0.4995 0.2214; 0.1671 0.7501 0.2134; 0.0025 0.6684 0.4668; 0.1709 0.9174 0.4696; 0.9989 0.4998 0.7164; 0.1680 0.7492 0.7237; 0.9979 0.6669 0.9699; 0.1687 0.9176 0.9678; 0.3341 0.9993 0.2307; 0.5012 0.2525 0.2267; 0.3297 0.1605 0.4686; 0.4886 0.4095 0.4757; 0.3342 0.0014 0.7069; 0.5005 0.2557 0.7125; 0.3361 0.1664 0.9695; 0.5000 0.4163 0.9638; 0.3355 0.4989 0.2250; 0.5053 0.7470 0.2248; 0.3317 0.6674 0.4682; 0.4942 0.9230 0.4679; 0.3399 0.4972 0.7140; 0.5016 0.7493 0.7114; 0.3357 0.6651 0.9692; 0.4987 0.9149 0.9693; 0.6665 0.9994 0.2165; 0.8324 0.2524 0.2227; 0.6673 0.1651 0.4700; 0.8406 0.4129 0.4692; 0.6658 0.0007 0.7211; 0.8334 0.2511 0.7151; 0.6663 0.1677 0.9684; 0.8314 0.4180 0.9687; 0.6660 0.5067 0.2059; 0.8276 0.7461 0.2249; 0.6654 0.6811 0.4620; 0.8357 0.9207 0.4690; 0.6601 0.4973 0.7319; 0.8309 0.7473 0.7111; 0.6665 0.6668 0.9738; 0.8328 0.9141 0.9682"}}, "run_times": ["one route's r²SCAN+rVV10 relaxations and elastic bands in our DFT code, with starts and steps from PET-MAD (95 atoms): 577 s on 8 vCPUs (AMD EPYC).", "a search for paths with PET-MAD, and its r²SCAN+rVV10 saddles in our DFT code, 2 runs (95 atoms): 1,319 to 4,749 s each on 16 vCPUs (AMD EPYC).", "r²SCAN+rVV10 single points in our DFT code, with a search for lower electronic states and Bader charges (95 atoms): 2,146 s on 8 vCPUs (Intel Xeon).", "the phases, bands and saddle relaxed again in r²SCAN, in our DFT code, with steps from PET-MAD (95 atoms): 1,602 s on 8 vCPUs (Intel Xeon).", "r²SCAN single points in our DFT code, with a search for lower electronic states (95 atoms): 515 s on 8 vCPUs (Intel Xeon).", "the phases, bands and saddle relaxed again in PBEsol, in our DFT code, with steps from PET-MAD (95 atoms): 815 s on 8 vCPUs (Intel Xeon).", "PBEsol single points in our DFT code, with a search for lower electronic states (95 atoms): 239 s on 8 vCPUs (Intel Xeon).", "the phases, bands and saddle relaxed again in LDA, in our DFT code, with steps from PET-MAD (95 atoms): 565 s on 8 vCPUs (Intel Xeon).", "LDA single points in our DFT code, with a search for lower electronic states (95 atoms): 111 s on 16 vCPUs (Intel Xeon).", "HSE06 single points in our DFT code, with a search for lower electronic states (95 atoms): 89 s on one H100.", "r²SCAN+rVV10 single points in our DFT code, with a search for lower electronic states and Berry phases (95 atoms): 116 s on 16 vCPUs (AMD EPYC).", "r²SCAN single points in our DFT code, with a search for lower electronic states and Berry phases (95 atoms): 434 s on 8 vCPUs (Intel Xeon).", "PBEsol single points in our DFT code, with a search for lower electronic states and Berry phases (95 atoms): 610 s on 8 vCPUs (Intel Xeon).", "LDA single points in our DFT code, with a search for lower electronic states and Berry phases (95 atoms): 68 s on 16 vCPUs (Intel Xeon)."]}